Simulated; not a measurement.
{"formula": "Fe4Ni15Rh", "space_group": "P4/mmm", "property": "Bader charges", "method": {"name": "r²SCAN, with Bader's analysis of the density", "program": "our DFT code", "known_error": "In our tests on over 100 crystals, our DFT code's and VASP's mean charges of an element differed by 0.01 e in the median, and by about 0.3 e at most, in perchlorates, where our DFT code's match a calculation with all the electrons."}, "notes": ["Sites are numbered by element in the order of the structure's list, and are given only where an element's atoms differ by 0.05 e or more.", "A Bader charge is not an oxidation state: in a salt it's usually smaller, and in an alloy it also counts how the atoms share the space.", "Our own script averages the atoms' charges, and gives any maximum of the density on a bond between two like atoms of a non-metal or metalloid to those atoms.", "Electrons between the atoms, as in an electride, count as an atom's unless the density has a maximum there.", "The remaining notes are on the crystal's structure and ground state.", "r²SCAN puts the magnetic metals Cr, Fe and Co too low in energy beside many of their compounds, so one that has been made can seem unstable, most of all where that element is among its competing phases.", "r²SCAN can give a metal moments that are too large, or that the real one lacks, and can choose the wrong order."], "caution": "The crystal's structure or ground state is in some doubt; see the notes after the results.", "structure": {"cell": {"a": 3.529, "c": 17.65}, "sites": [["Fe", "2g", 0, 0, 0.2027], ["Fe", "2g", 0, 0, 0.4009], ["Ni", "1c", 0.5, 0.5, 0], ["Ni", "2e", 0, 0.5, 0.5], ["Ni", "2h", 0.5, 0.5, 0.2026], ["Ni", "2h", 0.5, 0.5, 0.4009], ["Ni", "4i", 0, 0.5, 0.1039], ["Ni", "4i", 0, 0.5, 0.3018], ["Rh", "1a", 0, 0, 0]], "relaxed_in": "r²SCAN", "starting_structure": "a calculated one from the Alexandria database"}, "values": {"mean_charges_e": {"Fe": 0.52, "Ni": -0.12, "Rh": -0.32}, "charges_of_unlike_sites_e": {"Ni1": 0.1, "Ni2": -0.18, "Ni3": -0.15, "Ni4": -0.17, "Ni5": -0.04, "Ni6": -0.17}, "mean_basin_volumes_Å3": {"Fe": 10.1, "Ni": 11.0, "Rh": 14.3}}, "ground_state": {"method": "r²SCAN", "program": "our DFT code", "energy_above_hull_meV_per_atom": 12, "magnetic_order": "ferromagnetic"}, "notes_on_the_results": {"notes": ["The remaining notes are on the crystal's structure and ground state.", "The ground state leaves out spin–orbit coupling, which is strong on Rh, and can change or remove the moments, and with them the order and any gap."]}, "run_times": {"this_property": ["Our DFT code, r²SCAN single point with Bader charges (20 atoms, 1,014 k-points, spin-polarised): 4.3 min on 16 vCPUs (Intel Xeon)."]}}